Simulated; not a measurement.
{"formula": "CaZnBi2", "space_group": "P4/nmm", "property": "orbital make-up of the electronic states", "method": {"name": "r²SCAN+rVV10, with Löwdin's projections of the states", "program": "our DFT code", "known_error": "In our tests on 61 crystals, our DFT code and VASP agreed within 0.05 eV on a centre and 1 point on a share nine times in ten, but another choice of orbitals often changes a share by 10 to 60% of itself, and typically moves a centre by 0.1 eV, or by 0.3 for an early metal's d and 0.7 for a metal's p."}, "notes": ["Our DFT code projects the states on free atoms' orbitals, made orthogonal by Löwdin's method, and our own script averages over energy, so counts and shares are approximate.", "A shell's centre is the mean energy of the middle 80% of its filled states, over all its element's atoms, and its marks are the means around their 10% and 90% points. Its count includes its share of the bonds, so a formally empty shell has one too.", "In our tests against measurement (in arXiv:1505.05245 and arXiv:2007.11150), r²SCAN put the d states of Zn and Cd 1.6 to 3.2 eV too high.", "Energies are from the Fermi level, and states are counted down to −17 eV. A shell may have gaps between its marks, so its centre is a mean and needn't be a level. Weight in a distant band can pull a mark far out, and the centre too.", "Densities of states are of both spins, and are converged to about 5%, except beside narrow peaks and in dips. Those at the Fermi level are averaged over about 0.1 eV, so beside a steep edge they take in its tail.", "The rest of the states lies in shells that aren't named, such as most elements' outer s, or in no orbital, as between the atoms. Most metals' empty p shells aren't projected on, so their neighbours' counts and shares take in part of that weight.", "The empty d shell of Ca is projected on for the shares, and not for the counts.", "The d shell of Ca is wide enough to take in part of the neighbours' states, so its weight at the Fermi level can be too high.", "These states are calculated without spin–orbit coupling, which would split Bi 6p."], "values": {"filled_shells": {"Zn 3d": {"electrons_per_atom": 10.0, "centre_eV": -7.86, "lower_mark_eV": -8.0, "upper_mark_eV": -7.7}, "Bi 6s": {"electrons_per_atom": 1.9, "centre_eV": -11.06, "lower_mark_eV": -12.3, "upper_mark_eV": -6.7}, "Bi 6p": {"electrons_per_atom": 4.1, "centre_eV": -2.65, "lower_mark_eV": -5.7, "upper_mark_eV": -0.8}}, "states_at_the_fermi_level_per_eV_per_atom": 0.17, "mean_states_per_eV_per_atom_in_ranges_from_the_fermi_level": {"−1.5 to 0 eV": 0.44, "−0.3 to 0 eV": 0.21, "0 to 0.3 eV": 0.15, "0 to 1.5 eV": 0.3}, "shares_at_the_fermi_level_percent": {"Bi 6p": 63, "Ca 3d": 24, "Bi 6s": 3, "the rest": 10}, "states_at_the_fermi_level_per_eV_per_atom_of_its_element": {"Ca 3d": 0.16, "Zn 3d": 0.002, "Bi 6s": 0.01, "Bi 6p": 0.21}}, "structure": {"origin_choice": 2, "cell": {"a": 4.476, "c": 10.808}, "sites": [["Ca", "2c", 0.25, 0.25, 0.2612], ["Zn", "2a", 0.75, 0.25, 0], ["Bi", "2b", 0.75, 0.25, 0.5], ["Bi", "2c", 0.25, 0.25, 0.835]], "relaxed_in": "r²SCAN+rVV10", "starting_structure": "a calculated one from the Alexandria database"}, "ground_state": {"method": "r²SCAN+rVV10", "program": "our DFT code", "energy_above_hull_meV_per_atom": 39, "magnetic_order": "none"}, "notes_on_the_results": {"notes": ["Within 1.5 eV of the Fermi level the density of states, per eV and atom and averaged over about 0.1 eV, is highest (0.97) at the upper end of that range. Within 1.5 eV of the Fermi level it is lowest (0.11) at +0.05 eV.", "The remaining notes are on the crystal's structure and ground state.", "Spin–orbit coupling takes the ground state's density of states at the Fermi level from 0.17 to 0.21 per eV per atom."]}, "run_times": {"this_property": ["Our DFT code, r²SCAN+rVV10 single point with density of states, 2 runs (8 atoms, 256 k-points, 1,350-point k-mesh for the density of states): 12 to 15 s each on 16 vCPUs (AMD EPYC).", "Of these, the runs added for the analysis of the shells (methods run: r²SCAN+rVV10) used 4.0 vCPU-minutes.", "Of these, the runs added for the analysis of the Fermi level (methods run: r²SCAN+rVV10) used 3.2 vCPU-minutes.", "A calculation may also rest on runs that weren't added for it."]}}